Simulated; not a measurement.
{"formula": "PbLu2F8", "space_group": "C2/m", "property": "relaxed structure and formation energy", "method": {"name": "r²SCAN", "program": "dft", "known_error": "On oxides and halides in our tests, it missed measured formation enthalpies by 0.07 eV per atom and volumes by 1% on average. Its competing phases and elements may have used any of our builds. Put on one zero, their energies agreed within 0.13 meV per atom in nine of ten, but about one magnetic run in fifty ended in another state."}, "notes": ["A learned potential took the relaxation's first steps, and DFT finished it. No distortion of lower symmetry was looked for, except any that an order of spins or orbitals brings, so the crystal may be unstable against one.", "The values with spin–orbit coupling rest on a further run, with no atom moved. All the others leave it out. In our tests on four compounds of Pb, formation energies lay 0.12 eV per atom below measured enthalpies on average without the coupling, and 0.03 below with it.", "The hull is built from a list of measured and predicted phases of these elements, in the same method. Most of those were relaxed by a learned potential and then loosely by DFT, which in a few left the potential's cell as it was.", "Without spin–orbit coupling, which lowers free atoms of Tl, Pb, Bi and Po, the cohesive energy is too high.", "A label such as F1 counts that element's sites, in the structure's order.", "The formation energy is relative to fcc Pb, hcp Lu (ferromagnetic in r²SCAN, unlike the real metal; the moments lower that metal by about 25 meV per Lu atom) and F₂ molecules.", "Our list of phases has no other structure of this formula, so none was compared.", "Without spin–orbit coupling, the gap in r²SCAN of a halide of Tl or Pb is typically about 10% too narrow.", "With spin–orbit coupling a gap in r²SCAN is usually too narrow, so it needn't be nearer the real one than the gap without."], "values": {"formation_energy_eV_per_atom": -3.896, "energy_above_hull_meV_per_atom": 12, "cohesive_energy_eV_per_atom": 5.58, "band_gap_eV": 6.14, "gap_is_direct": false, "least_direct_gap_eV": 6.27, "density_g_per_cm3": 8.27, "volume_Å3_per_atom": 12.94, "magnetic_order": "none", "formation_energy_with_spin_orbit_eV_per_atom": -3.855, "band_gap_with_spin_orbit_eV": 5.0, "least_direct_gap_with_spin_orbit_eV": 5.07, "dimensions_of_bonding": 3, "is_polar": false, "nearest_neighbours_Å": {"Lu–F": 2.2, "Pb–F": 2.58}, "neighbours": {"Pb": "12 F at 2.58 to 2.86 Å [PbF₁₂ cuboctahedron]", "Lu": "8 F at 2.20 to 2.26 Å", "F1": "2 Lu at 2.20 Å (143° apart) and 1 Pb at 2.58 Å", "F2": "2 Lu at 2.22 Å (109° apart) and 1 Pb at 2.62 Å", "F3": "2 Lu at 2.23 and 2.26 Å (111° apart) and 2 Pb at 2.78 and 2.86 Å"}, "shortest_distances_of_other_pairs_Å": {"Lu–Lu": 3.61, "Pb–Lu": 3.89}, "lowest_mixture_of_other_formulas": [{"formula": "Pb4Lu3F17", "space_group": "P1", "share_of_atoms": 0.545, "formation_energy_eV_per_atom": -3.506, "structure_is_by_analogy": true}, {"formula": "LuF3", "space_group": "Pnma", "share_of_atoms": 0.455, "formation_energy_eV_per_atom": -4.392, "structure_is_by_analogy": true}], "energy_above_that_mixture_meV_per_atom": 12}, "structure": {"cell": {"a": 6.822, "b": 10.165, "c": 4.18, "beta": 100.9}, "sites": [["Pb", "2a", 0, 0, 0], ["Lu", "4h", 0, 0.3223, 0.5], ["F", "4g", 0, 0.254, 0], ["F", "4i", 0.3866, 0, 0.2148], ["F", "8j", 0.1894, 0.138, 0.5708]], "relaxed_in": "r²SCAN", "before_relaxation": {"source": "a calculated one, made by putting other elements into a structure from the Materials Project or the Crystallography Open Database and relaxing it with the learned potential PET-OMat", "space_group": "C2/m", "cell": {"a": 6.838, "b": 10.248, "c": 4.193, "beta": 99.62}, "sites": [["Pb", "2a", 0, 0, 0], ["Lu", "4h", 0, 0.3229, 0.5], ["F", "4g", 0, 0.2573, 0], ["F", "4i", 0.3897, 0, 0.222], ["F", "8j", 0.1887, 0.1399, 0.5699]]}}, "notes_on_the_results": {"notes": ["Through its 12 F, Pb shares faces with 2 Pb and 4 Lu, edges with 4 Lu, and corners with 4 Lu. Through its 8 F, Lu shares faces with 2 Pb, edges with 2 Pb and 3 Lu, and corners with 2 Pb and 2 Lu.", "No moments survive from a start with parallel spins.", "The band gap is indirect, from a point near k = (0, 0.61, 0.37) to the zone-boundary point k = (0, 0, 0.5). The least direct gap lies at a point near k = (0, 0.28, 0.5). Here k is in the reciprocal axes of the conventional cell."]}, "run_times": {"relaxation_and_ground_state": ["r²SCAN single point, 2 runs (11 atoms): 6 s (45 k-points) and 8 s (80 k-points, spin-polarised) on 4 vCPUs (AMD EPYC).", "r²SCAN relaxation (11 atoms, 80 k-points, 6 steps): 15 s on 4 vCPUs (AMD EPYC).", "r²SCAN relaxation (11 atoms, 288 k-points, 2 steps): 7 s on 16 vCPUs (AMD EPYC).", "r²SCAN single point with band energies (11 atoms, 80 k-points, bands at 130 k-points): 7 s on 16 vCPUs (AMD EPYC).", "r²SCAN single point with band energies, 2 runs (11 atoms, 80 k-points): 7 s (bands at 15 k-points) and 10 s (bands at 30 k-points) on 4 vCPUs (AMD EPYC).", "r²SCAN+SOC single point with band energies, 2 runs (11 atoms, 45 k-points): 9 s (bands at 14 k-points) and 10 s (with a search for the band edges over many further k-points) on 16 vCPUs (AMD EPYC).", "Together these used 12 vCPU-minutes."]}}